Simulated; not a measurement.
{"formula": "KCuUS4", "space_group": "P-1", "property": "magnetic ordering temperature, exchange couplings and magnons", "method": {"name": "r²SCAN linear response, with a classical Monte Carlo", "program": "The DFT code and UppASD 6.0.2", "known_error": "Our tests had too few crystals with such spins to give its error."}, "notes": ["These values belong to the calculated collinear order, which may well not be the real one, and another order would have others.", "The spins are turned slightly, with all the electrons free to relax, and the energy is mapped on E = −Σ J e·e over pairs of unit vectors, so a positive J favours parallel spins.", "The response is on a k-mesh of 60 points, with 292 empty bands and a smearing of 0.05 eV.", "The Curie–Weiss temperature is much rougher than an ordering temperature, and can have the wrong sign where couplings compete.", "With the same couplings, quantum spins S would have mean-field and Curie–Weiss temperatures (S + 1)/S times as large as these classical ones.", "An element's sites are numbered as they come in the structure.", "The remaining notes are on the crystal's structure and ground state.", "A partly filled 5f shell has several states in r²SCAN, and a calculation can end in one that is up to 0.1 eV per atom above the lowest, with another gap and another ranking of the magnetic orders. An order of the 5f electrons can distort a crystal far more here than it really does: in our tests it strained a cubic one by 3.5%.", "The ground state's moments on uranium are the spins alone, without the orbital moments that spin–orbit coupling brings. The real moments on uranium, and their order, may be quite different, or they may vanish.", "r²SCAN puts the filled 5f levels of uranium too high and the empty ones too low, so the real gap may be much wider than r²SCAN's.", "With spin–orbit coupling a gap in r²SCAN is usually too narrow, so it needn't be nearer the real one than the gap without.", "r²SCAN can choose the wrong magnetic order, or give one to a crystal that really has none."], "caution": "Some of these results are doubtful; see the notes after them.", "values": {"curie_temperature_K": null}, "structure": {"cell": {"a": 6.692, "b": 8.87, "c": 11.746, "alpha": 89.86, "beta": 84.03, "gamma": 70.47}, "sites": [["K", "2i", 0.2203, 0.0593, 0.1303], ["K", "2i", 0.2484, 0.042, 0.6127], ["Cu", "2i", 0.2019, 0.3543, 0.3717], ["Cu", "2i", 0.303, 0.3094, 0.8847], ["U", "2i", 0.1894, 0.5802, 0.1255], ["U", "2i", 0.2925, 0.5364, 0.6602], ["S", "2i", 0.0015, 0.3985, 0.6593], ["S", "2i", 0.0016, 0.7988, 0.6208], ["S", "2i", 0.0952, 0.5734, 0.8856], ["S", "2i", 0.1014, 0.1498, 0.8817], ["S", "2i", 0.4162, 0.7165, 0.246], ["S", "2i", 0.4659, 0.3234, 0.4782], ["S", "2i", 0.4782, 0.7053, 0.9736], ["S", "2i", 0.479, 0.3031, 0.2115]], "relaxed_in": "r²SCAN", "starting_structure": "a calculated one from the Alexandria database"}, "ground_state": {"method": "r²SCAN", "program": "dft", "energy_above_hull_meV_per_atom": 45, "magnetic_order": "ferrimagnetic", "kind_of_order_is_decided_in_this_method": false}, "notes_on_the_results": {"notes": ["Because of the f moments of U, none of the figures below is given as a value.", "In this calculation it is an insulator. Its spins are U1 1.02 and U2 1.02 μB, with what they induce around them. Spin–orbit coupling is left out, and the functional describes the f moments of U badly, so what follows may be far from the truth.", "The chief couplings in meV, each with the first atom's number of such neighbours and how their spins lie: U1–U2 −4.45 (1 at 4.28 Å, opposed), +2.10 (1 at 4.34 Å, opposed), +1.84 (1 at 5.44 Å, opposed); U2–U2 +6.56 (1 at 4.35 Å, parallel); U1–U1 +0.83 (1 at 4.60 Å, parallel), +1.37 (1 at 4.64 Å, parallel), −0.14 (3 at 9.15 Å, parallel). They are chosen by strength, number and nearness, and the strongest left out is U2–U2 −0.54 (1 at 5.89 Å, parallel).", "All of one atom's couplings add up to: U1 +2.07, U2 +6.62 meV. In such a sum each counts as positive where it favours this order. The model fades them out between 7 and 14 Å, and each sum is of the faded ones, though the chief couplings are given whole. In the model, parallel spins lie 0.32 meV per spin above this order, with the structure held.", "Cooled in UppASD, the model ends in another collinear order, 4.0 meV per spin below this order. That gain is 65.0% of the cooled state's energy. In that state the U1–U2 pairs at 4.34 Å that are opposed in this order have a mean cosine of +1.00, and the U1–U2 pairs at 5.44 Å that are opposed in this order have a mean cosine of +1.00.", "In a classical Monte Carlo (UppASD) the cooled state orders at 24 K, against 50 K in mean field. That state isn't the collinear order that was calculated. Couplings from small turns may not hold so far from the calculated order, so they suggest only that turning some spins would lower it. The Curie–Weiss temperature is +14 K for these classical spins.", "In our tests this response put near neighbours' couplings up to about 4 meV too far in favour of the order that it started from. With couplings as weak as these, that can decide whether the order is stable, and raise its temperature and its magnons' energies and speeds.", "The remaining notes are on the crystal's structure and ground state.", "The crystal's relaxation began in space group P2_1/m with 14 atoms in the primitive cell, and didn't keep that symmetry.", "The magnetic order is undecided, since a start with parallel spins from this structure ends lower. Its opposed U moments are equal, as in an antiferromagnet, and it counts as ferrimagnetic only because no symmetry relates their sites.", "Against the structure on which the magnetic orders were first compared, the lowest one's relaxation strains the crystal by up to 5.8% and shifts atoms by up to 0.53 Å.", "Relaxed from the crystal's structure, a start with parallel spins ends as low or lower, so the magnetic order is in doubt.", "The ground state's band edges weren't searched for again with spin–orbit coupling, so its gap with that may be too wide."]}, "run_times": {"this_property": ["r²SCAN single point (28 atoms, 24 k-points, spin-polarised, light settings): 31 s on 16 vCPUs (Intel Xeon).", "r²SCAN single point with exchange couplings (28 atoms, 60 k-points, spin-polarised): 31 min on 32 vCPUs (Intel Xeon).", "UppASD, classical Heisenberg Monte Carlo temperature scan with the model's ground state (4 spins and 138 couplings per cell, supercells of some thousands of spins): 62 s on 16 vCPUs (AMD EPYC).", "Together these used 17 vCPU-hours."]}}